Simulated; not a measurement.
{"formula": "Ca6P3N", "space_group": "R-3", "property": "band gap", "method": {"name": "HSE06, without phonons or spin–orbit coupling, but for the values that name the coupling", "program": "dft", "known_error": "In our tests on 150 semiconductors to which it gave 1 to 4 eV, HSE06 missed the measured gap by 0.3 eV on average, and was up to about 1 eV too narrow in ionic ones."}, "notes": ["Coordinates of k are in the reciprocal axes of the conventional cell."], "values": {"band_gap_eV": 2.04, "gap_type": "indirect", "valence_top_at": "zone-boundary point k = (0.5, 0.5, 0)", "conduction_bottom_at": "Γ", "least_direct_gap_eV": 2.25, "least_direct_gap_at": "Γ", "band_gap_with_spin_orbit_eV": 2.04}, "structure": {"cell": {"a": 11.776, "c": 12.91}, "sites": [["Ca", "18f", 0.0298, 0.1842, 0.3942], ["Ca", "18f", 0.0313, 0.1975, 0.9016], ["P", "18f", 0.0462, 0.2708, 0.6912], ["N", "3a", 0, 0, 0], ["N", "3b", 0, 0, 0.5]], "relaxed_in": "r²SCAN+rVV10", "starting_structure": "a calculated one from the Alexandria database"}, "ground_state": {"method": "r²SCAN+rVV10", "program": "dft", "energy_above_hull_meV_per_atom": 72, "band_gap_eV": 1.67, "magnetic_order": "none"}, "notes_on_the_results": {"notes": ["Spin–orbit coupling doesn't change the gap in r²SCAN on this structure, and so is taken not to change HSE06's."]}, "run_times": {"this_property": ["HSE06 single point with band energies (20 atoms, 3×3×3 k-mesh, bands at 3 k-points): 36 s on 16 vCPUs (AMD EPYC).", "r²SCAN single point (20 atoms, 3×3×3 k-mesh): 8 s on 4 vCPUs (AMD EPYC).", "r²SCAN single point (20 atoms, 81 k-points): 12 s on 16 vCPUs (AMD EPYC).", "r²SCAN single point with band energies, 2 runs (20 atoms, 3×3×3 k-mesh): 18 s (bands at 31 k-points) and 19 s (bands at 48 k-points) on 16 vCPUs.", "r²SCAN+SOC single point with band energies (20 atoms, 3×3×3 k-mesh, with a search for the band edges over many further k-points): 17 s on 16 vCPUs (AMD EPYC).", "Together these used 28 vCPU-minutes.", "Of these, the runs added for a study of the band edges with spin–orbit coupling (methods run: r²SCAN, r²SCAN+SOC) used 18 vCPU-minutes.", "A calculation may also rest on runs that weren't added for it."]}}